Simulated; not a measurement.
{"formula": "SrAlIrO6", "space_group": "P312", "property": "lattice thermal conductivity", "of": {"temperature_K": 300}, "method": {"name": "harmonic phonons by finite displacements in r²SCAN", "program": "Our DFT code for the forces and phonopy 4.13 for the interpolation, with our own scripts for the force constants and sums", "known_error": "In our tests of r²SCAN, 11 of 136 crystals with a measured structure had an imaginary mode, and in 7 crystals whose lowest mode was at 20i to 73i cm⁻¹, VASP's lay within 9 cm⁻¹ of it."}, "notes": ["Its magnetic state has less symmetry than its space group, as has any distortion that comes with it, which can split modes, and where it makes two kinds of one named point, the softer is listed.", "The electrons are smeared by 0.15 eV, which weakens any anomaly that comes from the Fermi surface.", "The k-points can move a metal's low modes far: in our tests a denser mesh raised one by half in one metal, and made a large imaginary one real in another.", "The spectrum is that of this magnetic state, and weak moments that the real metal lacks could hide an instability.", "The values leave out spin–orbit coupling.", "The remaining notes are on the crystal's structure and ground state.", "Without a U, r²SCAN can turn an insulating oxide or halide with moments into a metal.", "The magnetic orders were compared without spin–orbit coupling, which is strong on Ir, and can change which is lowest.", "r²SCAN can give a metal moments that are too large, or that the real one lacks, and can choose the wrong order."], "caution": "Some of these results are doubtful; see the notes after them.", "values": {"conductivity_W_per_m_K": null}, "structure": {"cell": {"a": 5.034, "c": 5.405}, "sites": [["Sr", "1a", 0, 0, 0], ["Al", "1d", "1/3", "2/3", 0.5], ["Ir", "1f", "2/3", "1/3", 0.5], ["O", "6l", 0.0004, 0.3786, 0.6941]], "relaxed_in": "r²SCAN", "starting_structure": "a calculated one from the Alexandria database"}, "ground_state": {"method": "r²SCAN", "program": "our DFT code", "energy_above_hull_meV_per_atom": 65, "magnetic_order": "antiferromagnetic"}, "notes_on_the_results": {"notes": ["No conductivity was calculated, since the Boltzmann equation needs every phonon to be real.", "The imaginary modes weren't calculated again with more k-points, although too few can make one where the bands are steep.", "There are imaginary modes at 3 of the 6 wavevectors that were calculated. The lowest calculated mode is 91i cm⁻¹ at Γ. It has 81% of its kinetic energy on O and 12% on Ir, and moves the atoms mostly perpendicular to c. O moves furthest. So in r²SCAN the crystal would distort at 0 K, but that functional can invent such a mode in a magnetic metal. In our test it gave a stable ferromagnet (hcp Co) a mode of about 250i cm⁻¹ in two codes, where PBEsol has a real one at 266 cm⁻¹.", "The remaining notes are on the crystal's structure and ground state.", "In its magnetic order, a distortion strains the crystal by up to 0.7% and shifts atoms by up to 0.02 Å, which is averaged out in the structure that is given."]}, "run_times": {"this_property": ["Our DFT code, r²SCAN single point, 128 runs (spin-polarised): from 23 s (18 atoms, 240 k-points) to 3.0 min (36 atoms, 120 k-points) on 16 vCPUs, summing to 1.7 h.", "phonopy, phonon spectrum and thermal properties from given force constants (9 atoms): 2 s on 4 vCPUs (AMD EPYC).", "phonopy, phonon density of states from given force constants (9 atoms): 1 s on 4 vCPUs (AMD EPYC).", "Together these used 28 vCPU-hours."]}}